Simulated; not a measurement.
{"formula": "Sr3Ag7Sb4", "space_group": "C2/m", "property": "Mössbauer parameters", "of": {"nucleus": "121Sb"}, "method": {"name": "r²SCAN", "program": "dft", "known_error": "In our tests its isomer shifts missed 16 measured ones by 0.5 mm/s on average, and its quadrupole couplings missed 83 measured ones of various elements, three of them Sb's, by 10% in the median."}, "notes": ["The parameters are for atoms at rest. Velocities are for the γ ray of 37.13 keV. The coupling is eQVzz, for the ground level's tabulated quadrupole moment Q of −543 mb (Stone, IAEA, INDC(NDS)-0833, 2021). A site's number counts its element's sites in the structure's order.", "The isomer shift is against InSb, from the density at the nucleus by a straight line that is fitted to the measured shifts of 16 sites. In our tests that line put InSb itself at +0.47 mm/s, and not at zero. How well it ranks similar crystals hasn't been tested.", "Spin–orbit coupling is left out, which can move the gradients at and beside Sb. In our tests it moved some heavy elements' by next to nothing, and Bi's in Bi₂Se₃ by over half.", "Where the asymmetry is near 1, the signs and Vzz's axis say little."], "structure": {"cell": {"a": 17.228, "b": 4.815, "c": 9.983, "beta": 124.52}, "sites": [["Sr", "2a", 0, 0, 0], ["Sr", "4i", 0.2921, 0, 0.2936], ["Ag", "2c", 0, 0, 0.5], ["Ag", "4i", 0.138, 0, 0.4146], ["Ag", "4i", 0.3458, 0, 0.9957], ["Ag", "4i", 0.4947, 0, 0.6556], ["Sb", "4i", 0.1296, 0, 0.8368], ["Sb", "4i", 0.3474, 0, 0.7148]], "relaxed_in": "r²SCAN", "starting_structure": "a calculated one from the Alexandria database"}, "values": {"sites": {"Sb1": {"isomer_shift_mm_per_s": 0.4, "quadrupole_coupling_mm_per_s": 8.0, "Vzz_1e21_V_per_m2": -18.2, "asymmetry": 0.93, "Vzz_axis": "at 69° to its shortest bond (to Ag)"}, "Sb2": {"isomer_shift_mm_per_s": 1.05, "quadrupole_coupling_mm_per_s": -5.42, "Vzz_1e21_V_per_m2": 12.4, "asymmetry": 0.02, "Vzz_axis": "at 59° to its shortest bond (to Ag)"}}, "mean_isomer_shift_mm_per_s": 0.73}, "ground_state": {"method": "r²SCAN", "program": "dft", "energy_above_hull_meV_per_atom": 62, "magnetic_order": "none"}, "notes_on_the_results": {"notes": ["By Löwdin's projections, Sb1's valence shell holds 1.61 s and 3.98 p electrons, of which the p orbital along the axis of Vzz holds 1.41 electrons, and the two across it 1.28 each on average; Sb2's valence shell holds 1.57 s and 4.04 p electrons, of which the p orbital along the axis of Vzz holds 1.28 electrons, and the two across it 1.38 each on average. These counts move charge from anions to cations, so they compare only between sites with like neighbours, and to about 0.03 electron. In our tests an imbalance of under 0.2 electron followed the gradient poorly. In a few test crystals an s electron was worth about −19 mm/s of shift, and a p electron +1."]}, "run_times": {"this_property": ["r²SCAN single point with electric field gradients, 2 runs (14 atoms): 25 s (240 k-points) and 58 s (640 k-points) on 16 vCPUs (Intel Xeon).", "r²SCAN single point (14 atoms, 240 k-points): 33 s on 16 vCPUs (Intel Xeon).", "Together these used 31 vCPU-minutes."]}}